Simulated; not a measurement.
{"formula": "YVFe2", "space_group": "P4/mmm", "property": "Bader charges", "method": {"name": "r²SCAN, with Bader's analysis of the density", "program": "our DFT code", "known_error": "In our tests on over 100 crystals, our DFT code's and VASP's mean charges of an element differed by 0.01 e in the median, and by about 0.3 e at most, in perchlorates, where our DFT code's match a calculation with all the electrons."}, "notes": ["A Bader charge is not an oxidation state: in a salt it's usually smaller, and in an alloy it also counts how the atoms share the space.", "Our own script averages the atoms' charges, and gives any maximum of the density on a bond between two like atoms of a non-metal or metalloid to those atoms.", "Electrons between the atoms, as in an electride, count as an atom's unless the density has a maximum there.", "The remaining notes are on the crystal's structure and ground state.", "r²SCAN puts the magnetic metals Cr, Fe and Co too low in energy beside many of their compounds, so one that has been made can seem unstable, most of all where that element is among its competing phases.", "r²SCAN can give a metal moments that are too large, or that the real one lacks, and can choose the wrong order."], "values": {"mean_charges_e": {"Y": 1.25, "V": 0.75, "Fe": -1.0}, "mean_basin_volumes_Å3": {"Y": 16.3, "V": 11.6, "Fe": 18.8}}, "structure": {"cell": {"a": 3.103, "c": 6.812}, "sites": [["Y", "1a", 0, 0, 0], ["V", "1b", 0, 0, 0.5], ["Fe", "2h", 0.5, 0.5, 0.3106]], "relaxed_in": "r²SCAN", "starting_structure": "a guess, made by putting other elements into a known structure and scaling its cell"}, "ground_state": {"method": "r²SCAN", "program": "our DFT code", "energy_above_hull_meV_per_atom": 265, "magnetic_order": "ferrimagnetic"}, "run_times": {"this_property": ["Our DFT code, r²SCAN single point with Bader charges (4 atoms, 3,150 k-points, spin-polarised): 59 s on 4 vCPUs (AMD EPYC)."]}}